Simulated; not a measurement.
{"film": "amorphous In–Ga–Zn oxide (In:Ga:Zn = 5:1:6)", "defect": "one added Cl", "series": "Added Cl atoms in amorphous In–Ga–Zn oxide (In:Ga:Zn = 5:1:6), from site to site", "method": "Plane-wave PAW DFT in our DFT code, at the one k-point (¼, ¼, ¼) and at the film's own fixed lattice. r²SCAN found the structures, with the middle of a smooth cutoff at 330 eV in the searches and then at 540 eV. HSE06, DD-PBE0 and HISS are single points at those structures, at 510 eV. DD-PBE0 has 1/ε∞ = 0.256 of exact exchange, by the film's calculated ε∞, and HISS is a double range-separated hybrid. An even number of electrons was relaxed without spin, and then tested for a lower magnetic state in r²SCAN, but not in the hybrids. \"HSE06, relaxed\" is no single point, but has each structure converged again in HSE06. At each charge DFT relaxed starting structures about the site. Where a first round of those gave a form of the wanted sort, with an even number of electrons, a learned potential proposed more. The lowest form of that sort was taken, which needn't be the lowest in the cell. Where hops were searched, it then settled, step by step, into any lower minimum that it reaches with its charge kept, either over less than 0.2 eV or, if that minimum is no hop away, by a way no higher than its lowest hop. The film wasn't annealed about it. Only the ion Cl⁻ was searched, between the film's atoms or in the place of an O that it pushes out. The first starts lay within about 3.5 Å of the chosen O, and were followed wherever they relaxed to. A formation energy has the Fermi level at the same method's conduction edge, counts Cl from ½Cl₂ at rest, and has Kumagai and Oba's correction for a charge's images. The edges are from a 2×2×2 mesh through Γ. Electrons that spread over more than a quarter of the atoms are the band's, and give no value. Atoms' charges and spins, lengths and harmonic wavenumbers are r²SCAN's, the last with all but the defect's own atoms held. A free energy adds the ideal gases, those atoms' modes and an O₂'s spin states, less the chosen O's three modes for each O of the film that those atoms include or replace, and no other change in the film's vibrations or edges. To see whether the glass itself had relaxed, each of r²SCAN's forms was undone and relaxed, which can miss a gain. A form one hop away wasn't, and may include one. It's the end of a hop that was recorded, and others may end lower. In, Ga and Zn count as bonded to O, F or N within 2.65, 2.35 and 2.5 Å, and to Cl within 0.35 more. Two anions are bonded within 2.1 Å, or 2.3 with Cl. A metal's count of O leaves out an added O₂. Its bond to O is broken or made if it passes that length by 0.15 Å on both sides. Coordinates are in Å from the middle of the defect's anions, or from the O that has most of a lone hole, as are a form's distances to the chosen site and to other forms. The film's change leaves out any atom that is added or taken out, with its bonds.", "film's_making": "The film is modelled by 7 cubic, periodic and stoichiometric cells of 162 atoms, with no surface and no hydrogen of their own. A learned potential cooled each from a melt, at 10 K/ps from 1,900 to 700 K, at no pressure. 1 more of this film's cells was dropped for beginning to crystallise. r²SCAN relaxed the cells to zero pressure, though a cube keeps a shear stress of about 1 GPa, and aged them: it put a vacancy (neutral, and +2) or a proton at each O, or a hydride beside each metal atom, relaxed, undid that and relaxed again, and kept any form that was over 0.04 eV lower with no O–O or metal–metal bond. A wider search can still find lower ones. A sputtered or ALD film isn't made so, and its structure may differ.", "known_errors": "At 30 sites of ten such defects in three compositions, r²SCAN's search was repeated with up to twice the starts and other random shakes. Of their 55 forms, 51 kept their energy within 0.05 eV. The other four differed by 0.3 to 0.5 eV (20 to 35% of r²SCAN's mean gap), two each way, so a search can miss a lower form. In cells four times as large, relaxed again in r²SCAN at the lower cutoff and with no new search, 55 formation energies moved by 0.13 eV, and 39 levels by 0.12 (root mean squares; both about 9% of that gap). Those of charged added O, of two holes and of two trapped electrons moved by up to 0.5. At the same structures, 16 r²SCAN levels differed in VASP by 0.04 eV, and 47 formation energies by 0.08 (root mean squares; 3 and 6% of that gap).", "lab_check": "No energy or level of this defect in an amorphous film was compared with a measurement, so those and their trends with composition are unchecked. In crystals, the enthalpies of making ZnCl₂, GaCl₃ and InCl₃ from their metals' oxides and Cl₂, with O₂ given off, were compared with measured ones, at 298 K and with r²SCAN's harmonic modes. HSE06's were 0.06 eV off for each Cl (a root mean square; 25% of these small enthalpies), within our bar of 0.2 eV, r²SCAN's 28%, DD-PBE0's 24% and HISS's 9%. HSE06's changes between metals were off by 12% of the measured changes, within our bar of 50%. None has dispersion, which would lower these open crystals, so errors may cancel there. HSE06's gap of amorphous InGaZnO₄ is 21% under measured ones, and DD-PBE0's and HISS's are 8 to 9% over.", "cell": {"atoms": "In30 Ga6 Zn36 O90", "side_Å": 12.66, "film's_density_g/cm³": 6.14}, "site": "cell 1, site 137, an O that was chosen at random, apart from its cell's others", "cell's_gap_eV": {"r²SCAN": 1.02, "HSE06": 2.11, "DD-PBE0": 2.85, "HISS": 3.02, "HSE06, relaxed": 2.17}, "calculated_static_permittivity_in_the_correction": 13.6, "charges": [{"charge": "−1", "starting_structures": "45", "it_is": "a chloride ion", "its_anions": [{"atom": "Cl", "its_metals_(and_how_many_O_each_has)": "Zn at 2.45 Å (4 O), Zn at 2.53 Å (4 O), In at 2.63 Å (5 O), In at 2.75 Å (5 O)", "Bader_charge_e": -0.68}], "from_the_chosen_site_Å": 3.23, "film's_change": {"furthest_move": "O by 2.87 Å", "move_over_0.5_Å": "3 O and 2 Zn", "bonds_broken": "2 In–O and 2 Zn–O", "bonds_made": "1 In–O, 2 Ga–O and 2 Zn–O"}, "atoms_within_3.5_Å_xyz": "Cl 0.00 0.00 0.00; Zn 2.16 0.81 0.84; Zn -1.83 -0.63 1.63; In -0.43 0.74 -2.49; In 1.57 -1.99 -1.05; O -1.96 1.33 1.72; O -2.32 1.06 -1.47; O 1.37 -0.51 -2.57; O 1.25 0.44 2.69; O 2.96 -0.53 -0.36; Zn 0.96 -1.50 2.54; Ga -2.09 2.36 0.18; O -0.82 -2.22 2.10; O -2.81 -1.68 0.33; O -0.22 -3.15 -1.15; O 2.06 -2.38 1.21; O -0.82 3.18 -0.86; Zn -0.46 1.32 3.11; Zn -1.45 -3.12 0.39; O 2.00 2.76 0.61", "its_own_atoms'_wavenumbers_cm⁻¹": [258, 240, 150], "formation_energy_eV": {"r²SCAN": -0.15, "HSE06": -0.06, "DD-PBE0": -0.41, "HISS": -0.65, "HSE06, relaxed": -0.09}, "of_which_the_images'_correction_in_r²SCAN_eV": 0.09, "to_add_for_a_free_energy_eV": {"against": "1 bar of Cl₂", "100 °C": 0.35}}], "notes": ["At charge −1, this is the form into which it settled while its hops were searched, 0.38 eV under the first search's lowest in r²SCAN."], "note_on_the_runs": "A run of rough relaxations has up to four, with the time of all and the steps of the longest.", "run_times": ["rough r²SCAN relaxations of a search, in our DFT code, 14 runs (162 to 163 atoms): 81 to 878 s each on 4 vCPUs (AMD EPYC).", "relaxations with a learned potential, and not DFT (163 atoms): 7 s on one shared H100.", "r²SCAN relaxation and single point, in our DFT code, 2 runs (163 atoms): 188 to 466 s each on 8 vCPUs (AMD EPYC, Intel Xeon).", "single points in HSE06, DD-PBE0, HISS, with the search for lower states, in our DFT code, 2 runs (163 atoms): 38 to 42 s each on one H100.", "HSE06 relaxation and single point, in our DFT code, 2 runs (163 atoms): 26 to 33 s each on one H100.", "r²SCAN force constants by finite differences, in our DFT code, 3 runs (162 to 163 atoms): 251 to 547 s each on 8 vCPUs (AMD EPYC, Intel Xeon).", "the molecule Cl₂ in each method, with its modes, in our DFT code (2 atoms): 152 s on 8 vCPUs (AMD EPYC).", "rough r²SCAN relaxations of a search, in our DFT code (162 atoms): 39 s on 8 vCPUs (AMD EPYC).", "r²SCAN relaxation and single point, in our DFT code (162 atoms): 11 s on one H100.", "single points in HSE06, DD-PBE0, HISS, with the search for lower states, in our DFT code (162 atoms): 40 s on one H200.", "HSE06 relaxation and single point, in our DFT code (162 atoms): 21 s on one H200.", "single points in r²SCAN, HSE06, DD-PBE0, HISS, with the search for lower states, in our DFT code (162 atoms): 117 s on one H200.", "single points in HSE06, with the search for lower states, in our DFT code (162 atoms): 35 s on one H200."]}